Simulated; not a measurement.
{"formula": "HfCrMn", "space_group": "Pm", "property": "magnetic ground state among collinear orders", "method": {"name": "r²SCAN", "program": "dft", "known_error": "On metals of V to Ni other than oxides and halides in our tests, it told rightly whether a magnet has a net moment or is an antiferromagnet in 82 of 96, made strong magnets' net moments 14% too large on average, and gave moments to 13 of 22 that have no magnetic order. Its competing phases and elements may have used any of our builds. Put on one zero, their energies agreed within 0.13 meV per atom in nine of ten, but about one magnetic run in fifty ended in another state."}, "notes": ["The moments are spins alone, and a site's is that within a sphere whose radius is about 0.4 of its atom's shortest bond.", "A label such as Hf1 counts that element's sites, in the structure's order.", "The values with spin–orbit coupling rest on a further run, with no atom moved and the spins started along c. All the others leave it out.", "The polarisation is averaged over about 0.1 eV.", "Moments that are too large can reverse the polarisation's sign, as they do in iron.", "r²SCAN puts the magnetic metals Cr, Fe and Co too low in energy beside many of their compounds, so one that has been made can seem unstable, most of all where that element is among its competing phases.", "In our tests r²SCAN made most magnetic metals' net moments too large, a few by over half. A weak moment can be several times too large, and even a large one may not be real.", "r²SCAN's large moments on Mn made several metals' volumes over 5% too large in our tests."], "caution": "Some of these results are doubtful; see the notes after them.", "structure": {"cell": {"a": 5.096, "b": 8.38, "c": 5.102, "beta": 118.74}, "sites": [["Hf", "2c", 0, 0.1861, 0], ["Hf", "2c", 0.335, 0.313, 0.6631], ["Cr", "1a", 0.4864, 0, 0.5191], ["Cr", "1a", 0.996, 0, 0.5083], ["Cr", "2c", 0.6693, 0.2517, 0.3296], ["Mn", "1a", 0.4941, 0, 0.0062], ["Mn", "1b", 0.3477, 0.5, 0.1516], ["Mn", "1b", 0.8485, 0.5, 0.6523], ["Mn", "1b", 0.8574, 0.5, 0.1409]], "relaxed_in": "r²SCAN", "starting_structure": "a guess, made by putting other elements into another crystal's structure, and relaxing or resizing it with learned potentials"}, "values": {"magnetic_order": "ferrimagnetic", "kind_of_order_is_decided_in_this_method": true, "net_moment_μB_per_formula_unit": 0.07, "magnetisation_T": 0.017, "site_moments_μB": {"Hf1": -0.03, "Hf2": -0.05, "Cr3": -2.48, "Cr1": -2.4, "Cr2": 2.42, "Mn1": 2.93, "Mn3": 2.96, "Mn2": 2.97, "Mn4": -3.01}, "spin_polarisation_at_fermi_level_percent": 14, "with_spin_orbit": {"sizes_of_spin_moments_μB": {"Cr": 2.44, "Mn": 2.96}, "net_spin_moment_μB_per_formula_unit": 0.08}, "without_it_on_the_same_k_points": {"sizes_of_spin_moments_μB": {"Cr": 2.44, "Mn": 2.96}, "net_spin_moment_μB_per_formula_unit": 0.07}, "list_of_orders": [{"order": "the ground state's order (spins opposed in all of the Cr–Cr pairs at 2.47 Å, 3/4 of the Cr–Mn pairs at 2.53 Å, half of the Mn–Mn pairs at 2.53 Å, all of the Cr–Mn pairs at 2.56 Å, half at 2.59 Å and all at 4.50 Å)", "energy_meV_per_magnetic_atom": -56}, {"order": "spins opposed in none of the Cr–Cr pairs at 2.47 Å, all of the Cr–Mn pairs at 2.53 Å, none of the Mn–Mn pairs at 2.53 Å, none of the Cr–Mn pairs at 2.56 Å, all at 2.59 Å and none at 4.50 Å", "energy_meV_per_magnetic_atom": -15.2}, {"order": "spins opposed in none of the Cr–Cr pairs at 2.47 Å, half of the Cr–Mn pairs at 2.53 Å, all of the Mn–Mn pairs at 2.53 Å, none of the Cr–Mn pairs at 2.56 Å, all at 2.59 Å and none at 4.50 Å", "energy_meV_per_magnetic_atom": -3.2}, {"order": "spins opposed in none of the Cr–Cr pairs at 2.47 Å, half of the Cr–Mn pairs at 2.53 Å, none of the Mn–Mn pairs at 2.53 Å, all of the Cr–Mn pairs at 2.56 Å, all at 2.59 Å and none at 4.50 Å", "energy_meV_per_magnetic_atom": 0}]}, "ground_state": {"method": "r²SCAN", "program": "dft", "energy_above_hull_meV_per_atom": 44}, "notes_on_the_results": {"notes": ["By their coarse meshes of k-points, the list's energies can be several meV off.", "The crystal's relaxation began in space group Amm2 with 12 atoms in the primitive cell, and didn't keep that symmetry.", "Another structure of this formula, one from OQMD in space group Imma, lies 6 meV per atom below the crystal.", "Spins are opposed in all of the Cr1–Mn1 pairs at 2.47 Å and in all of the Mn3–Mn4 pairs at 2.47 Å.", "This is the lowest state found from 77 collinear starts. The list's distances and energies, per Cr or Mn atom, are from rougher runs with fewer k-points, on one structure from earlier in the search, far from the final one. With the two compared states relaxed and with the full k-points, this state lies 25 meV per Cr or Mn atom below the state that parallel spins led to. Some spins of a parallel start turned over by themselves, so there is no relaxed parallel state to compare with. The list leaves out further states, from +10.3 up.", "By our own fit to the orders' energies, the couplings compete. So a non-collinear order, which this search leaves out, may be lower."]}}